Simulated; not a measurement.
{"formula": "ZnSnP2", "space_group": "I-42d", "property": "relaxed structure and ground state", "method": {"name": "r²SCAN", "program": "VASP 6.6.1", "in_general": "The crystal is relaxed with density functional theory in VASP, a plane-wave PAW code, using r²SCAN, a meta-GGA functional, with spin. DFT starts from a learned potential's guess (PET-MAD or PET-OMat) where that lies near the starting structure, and from the starting structure too where the guess goes far. A few collinear magnetic orders are tried wherever a moment survives, and the relaxation keeps the starting symmetry unless such an order lowers it. All this is at 0 K, for perfectly ordered crystals, without zero-point energy, spin–orbit coupling, a Hubbard U or long-range dispersion forces. VASP gives the energies, forces and stresses, and our own optimiser moves the atoms and the cell, with the stress corrected for the finite cutoff."}, "values": {"volume_Å3_per_atom": 22.59, "density_g_per_cm3": 4.52, "formation_energy_eV_per_atom": -0.272, "cohesive_energy_eV_per_atom": 3.14, "band_gap_eV": 1.25, "least_direct_gap_eV": 1.25, "magnetic_order": "none"}, "structure": {"cell": {"a": 5.65, "c": 11.323}, "sites": [["Zn", "4a", 0, 0, 0], ["Sn", "4b", 0, 0, 0.5], ["P", "8d", 0.2284, 0.25, 0.125]], "relaxed_in": "r²SCAN", "starting_structure": "a calculated one from the Materials Project", "before_relaxation": {"space_group": "I-42d", "cell": {"a": 5.648, "c": 11.324}, "sites": [["Zn", "4a", 0, 0, 0], ["Sn", "4b", 0, 0, 0.5], ["P", "8d", 0.2286, 0.25, 0.125]]}}, "notes_on_the_results": {"notes": ["Relaxed ZnSnP₂: space group I-42d, 8 atoms in the primitive cell, 22.59 Å³ per atom, 4.52 g/cm³", "Neighbours: Zn has 4 P at 2.38 Å [ZnP₄ tetrahedron]. Sn has 4 P at 2.52 Å [SnP₄ tetrahedron]. P has 2 Zn at 2.38 Å and 2 Sn at 2.52 Å. The shortest Zn–Sn distance is 4.00 Å, Zn–Zn 4.00 Å and Sn–Sn 4.00 Å.", "Formation energy: −0.272 eV per atom, from hcp Zn (space group P6_3/mmc), grey Sn (space group Fd-3m) and black P (space group Cmce; measured enthalpies start from red P or else from white P, which lies higher).", "Magnetism: no moments survive from a start with parallel spins.", "Band gap (r²SCAN): 1.25 eV, direct, at Γ."]}, "run_times": {"this_calculation": ["VASP, r²SCAN single point, 2 runs (8 atoms): 2.4 min (32 k-points, spin-polarised, light settings) and 2.4 min (147 k-points) on 4 vCPUs (Intel Xeon).", "The learned potential PET-OMat, finite-difference Hessian to precondition DFT's relaxation (8 atoms): 13 s on 4 vCPUs (AMD EPYC).", "VASP, r²SCAN relaxation (8 atoms, 32 k-points, 3 steps): 4.5 min on 4 vCPUs (Intel Xeon).", "VASP, r²SCAN single point with band energies (8 atoms, 75 k-points, bands at 54 k-points): 4.2 min on 4 vCPUs (Intel Xeon).", "Together these used 55 vCPU-minutes."]}}